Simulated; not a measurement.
{"formula": "La2MnIr4Ga3", "space_group": "P-4m2", "property": "magnetic moments under pressure", "method": {"name": "r²SCAN, from cells of slightly less and more volume with the shape and atoms relaxed, at 0 K", "program": "dft", "known_error": "In our tests of r²SCAN on three strongly magnetic metals, the net moment's fall with pressure was within 12% of the measured one in two of them, but three times too small in YFe₂, and in 29 crystals whose d ln m/d ln V was 1 or more, another meta-GGA found no magnetic order in half, and typically differed by a factor of two in the rest."}, "notes": ["The values leave out spin–orbit coupling.", "The remaining notes are on the crystal's structure and ground state.", "r²SCAN can give a metal moments that are too large, or that the real one lacks, and can choose the wrong order."], "structure": {"cell": {"a": 4.282, "c": 10.321}, "sites": [["La", "2g", 0, 0.5, 0.2611], ["Mn", "1a", 0, 0, 0], ["Ir", "1c", 0.5, 0.5, 0.5], ["Ir", "1d", 0, 0, 0.5], ["Ir", "2g", 0, 0.5, 0.8674], ["Ga", "1b", 0.5, 0.5, 0], ["Ga", "2g", 0, 0.5, 0.6231]], "relaxed_in": "r²SCAN", "starting_structure": "a calculated one from the Alexandria database"}, "values": {"log_moment_slope_with_log_volume": 0.49, "hydrostatic_bulk_modulus_GPa": 139}, "ground_state": {"method": "r²SCAN", "program": "dft", "energy_above_hull_meV_per_atom": 0, "magnetic_order": "antiferromagnetic"}, "notes_on_the_results": {"notes": ["With 2% less and more volume (steps of 0.02 in ln V), and the shape and atoms relaxed, in the same magnetic order, the pressure changes by +2.91 and −2.66 GPa, which is a bulk modulus of 139 GPa. Each 1% of volume changes a by 0.36% and c by 0.28%.", "The integral of the spin density's size, which is 0.52 μB per atom, changes by −1.00% when squeezed and by +0.95% when stretched, so d ln m/d ln V is 0.49."]}, "run_times": {"this_property": ["r²SCAN relaxation in a fixed cell, 7 runs (20 atoms, 256 k-points, spin-polarised): from 55 s (2 steps) to 1.8 min (3 steps) on 16 vCPUs (AMD EPYC), summing to 9.0 min."]}}